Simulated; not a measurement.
{"formula": "Sr2MnSn2O8", "space_group": "C2/m", "property": "electronic permittivity and Born charges", "method": {"name": "HSE06 perturbation theory, with the ions held, on the structure from r²SCAN+U (U = 1.7 eV on Mn), in its magnetic order and averaged over that order's domains", "program": "dft", "known_error": "In our tests of HSE06 on 15 magnetic insulators, beside four in which it gave no value or didn't finish, the electronic permittivity was typically 6% from the measured one, and no crystal's mean error was much over 10%, except in two compounds of Eu, whose values were 20 and 51% too high."}, "notes": ["The indices and the reflectance, at normal incidence, hold well below the gap and above the vibrations, and the polarisability is by Clausius and Mossotti's relation. A single permittivity is a mean over directions, and the single index and the reflectance follow from the mean electronic permittivity. The principal indices are listed lowest first, and the birefringence is their spread.", "Tensors have x along a and y in the plane of a and b, and a Born tensor is that of the atom at its site's listed position, with a row for each direction of the field. An element's sites are numbered in the structure's order.", "The structure's stability wasn't tested in HSE06.", "The values leave out spin–orbit coupling.", "The remaining notes are on the crystal's structure and ground state.", "In our tests on oxides, the gap in r²SCAN with a U missed measured ones by 0.5 eV on average, and was about as often too wide as too narrow.", "r²SCAN+U can choose the wrong magnetic order, or give one to a crystal that really has none."], "values": {"electronic_permittivity": 3.79, "refractive_index": 1.95, "principal_refractive_indices": [1.808, 1.989, 2.035], "birefringence": 0.227, "reflectance_below_the_gap": 0.103, "electronic_polarisability_Å3_per_formula_unit": 20.9, "electronic_permittivity_tensor": [[3.41, 0, -0.32], [0, 3.96, 0], [-0.32, 0, 4.0]], "born_charges_e": [{"site": "Sr", "mean": 2.62, "tensor": [[3.16, 0, 0.27], [0, 2.34, 0], [0.26, 0, 2.38]]}, {"site": "Mn", "mean": 3.77, "tensor": [[3.25, 0, -1.19], [0, 3.66, 0], [-1.4, 0, 4.41]]}, {"site": "Sn", "mean": 3.77, "tensor": [[2.41, 0, -0.62], [0, 4.7, 0], [-0.47, 0, 4.18]]}, {"site": "O1", "mean": -2.06, "tensor": [[-1.34, 0, 0.13], [0, -1.72, 0], [0.01, 0, -3.13]]}, {"site": "O2", "mean": -2.07, "tensor": [[-1.91, 0, 0.42], [0, -2.67, 0], [0.21, 0, -1.64]]}, {"site": "O3", "mean": -2.07, "tensor": [[-1.97, -0.75, 0.2], [-0.81, -2.24, 0.32], [0.35, 0.36, -2.0]]}]}, "structure": {"cell": {"a": 11.774, "b": 6.432, "c": 5.103, "beta": 109.74}, "sites": [["Sr", "4i", 0.2796, 0, 0.8483], ["Mn", "2a", 0, 0, 0], ["Sn", "4h", 0, 0.2589, 0.5], ["O", "4i", 0.094, 0, 0.3918], ["O", "4i", 0.3873, 0, 0.5127], ["O", "8j", 0.0976, 0.2068, 0.9085]], "relaxed_in": "r²SCAN+U (U = 1.7 eV on Mn)", "starting_structure": "a calculated one from the Open Quantum Materials Database"}, "ground_state": {"method": "r²SCAN+U", "program": "dft", "energy_above_hull_meV_per_atom": 26, "magnetic_order": "antiferromagnetic"}, "run_times": {"this_property": ["HSE06 single point (26 atoms, 12 k-points, spin-polarised): 52 s on 16 vCPUs (Intel Xeon).", "HSE06 DFPT permittivity and Born charges with their ground state (26 atoms, 12 k-points, further k-points of its own for the field's response, spin-polarised): 9.3 min on 32 vCPUs (Intel Xeon).", "Together these used 5.2 vCPU-hours."]}}